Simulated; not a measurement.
{"formula": "Co3Te2Se2", "space_group": "C2/m", "property": "magnetic moments under pressure", "method": {"name": "r²SCAN, from cells of slightly less and more volume with the shape and atoms relaxed, at 0 K", "program": "dft", "known_error": "In our tests of r²SCAN on three strongly magnetic metals, the net moment's fall with pressure was within 12% of the measured one in two of them, but three times too small in YFe₂, and in 29 crystals whose d ln m/d ln V was 1 or more, another meta-GGA found no magnetic order in half, and typically differed by a factor of two in the rest."}, "notes": ["The values leave out spin–orbit coupling.", "The remaining notes are on the crystal's structure and ground state.", "Without a U, r²SCAN can turn an insulating sulfide or selenide with moments into a metal, as r²SCAN did GaV₄S₈ in our tests, though most such metals had no gap in HSE06 either.", "r²SCAN can give a metal moments that are too large, or that the real one lacks, and can choose the wrong order."], "structure": {"cell": {"a": 12.206, "b": 3.792, "c": 6.382, "beta": 117.79}, "sites": [["Co", "2a", 0, 0, 0], ["Co", "4i", 0.2543, 0, 0.2308], ["Te", "4i", 0.3704, 0, 0.6928], ["Se", "4i", 0.1378, 0, 0.8155]], "relaxed_in": "r²SCAN", "starting_structure": "a calculated one from the Alexandria database"}, "values": {"log_moment_slope_with_log_volume": 2.13, "hydrostatic_bulk_modulus_GPa": 70.5}, "ground_state": {"method": "r²SCAN", "program": "dft", "energy_above_hull_meV_per_atom": 68, "magnetic_order": "antiferromagnetic"}, "notes_on_the_results": {"notes": ["With 2% less and more volume (steps of 0.02 in ln V), and the shape and atoms relaxed, in the same magnetic order, the pressure changes by +1.48 and −1.34 GPa, which is a bulk modulus of 70.5 GPa. Each 1% of volume changes a by 0.37%, b by 0.16% and c by 0.30%, and the angles too.", "The integral of the spin density's size, which is 0.46 μB per atom, changes by −4.37% when squeezed and by +4.14% when stretched, so d ln m/d ln V is 2.13."]}, "run_times": {"this_property": ["r²SCAN relaxation in a fixed cell, 7 runs (14 atoms, 336 k-points, spin-polarised): from 42 s (2 steps) to 85 s (5 steps) on 16 vCPUs (Intel Xeon), summing to 7.5 min."]}}